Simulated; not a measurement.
{"formula": "AgIn2AsS2", "space_group": "I-4m2", "property": "point defect", "of": {"defect": "As vacancy"}, "method": {"name": "r²SCAN+rVV10 supercell at one k-point, searched from several starting structures in PBEsol, corrected for its size, and set against HSE06's band edges", "program": "VASP 6.6.1, with our DFT code for the band edges and the permittivity, and pydefect 0.10.1 for the correction", "known_error": "Seven anion vacancies' levels were 0.6 eV from measured ones on average; formation energies were 0.5 eV off for Schottky and Frenkel pairs, nearly all in halides, and a like calculation of neutral oxygen vacancies was 0.8 eV off."}, "notes": ["The remaining notes are on the crystal's structure and ground state.", "r²SCAN+rVV10 puts Cu's and Ag's filled d levels too high, so such a compound's gap is typically 0.6 to 1.1 eV too narrow, and can close."], "caution": "Some of these results are doubtful; see the notes after them.", "structure": {"cell": {"a": 4.153, "c": 17.762}, "sites": [["Ag", "2a", 0, 0, 0], ["In", "4e", 0, 0, 0.3378], ["As", "2c", 0, 0.5, 0.25], ["S", "4f", 0, 0.5, 0.5826]], "relaxed_in": "r²SCAN+rVV10", "starting_structure": "a calculated one, made by putting other elements into a structure from the Materials Project or the Crystallography Open Database and relaxing it with the learned potential PET-OMat"}, "values": {"host_band_gap_eV": 0.8, "stable_charges": [1, -1], "further_charges_may_be_stable": true, "transition_levels": [{"charges": "+1/-1", "above_valence_band_eV": 0.41, "below_conduction_band_eV": 0.39}], "formation_energy_with_fermi_level_at_valence_band_top_eV": {"+1": 1.73, "-1": 2.55}, "formation_energy_with_fermi_level_in_mid_gap_eV": 2.13, "growth_for_these_energies": {"favours_the_defect": "most", "chemical_potentials_from_elements_at_0_K_eV": {"As": 0.0}, "in_equilibrium_with": ["the phases into which the crystal would decompose, in its place", "elemental As"]}}, "ground_state": {"method": "r²SCAN+rVV10", "program": "our DFT code", "energy_above_hull_meV_per_atom": 54, "magnetic_order": "none"}, "notes_on_the_results": {"notes": ["Charges from +3 to −3 were calculated, in a supercell of 54 atoms whose images lie 12.5 Å apart. There, at one mean-value k-point, away from Γ, VASP relaxed 18 defect structures with PBEsol, and then, with r²SCAN+rVV10, the best at each charge that the defect held. A relaxation stops, often at its first step in the second functional, once it is predicted to gain under 4 meV more in the first or 8 meV in the second, and that gain is counted. One that runs out of steps may have up to 50 meV left. The size correction (after Kumagai and Oba) uses a static permittivity of 9.9 to 12.2 by axis, from our DFT code's perturbation theory with r²SCAN. That functional gives this crystal a direct gap of only 0.28 eV, so the permittivity is a rough one, from a coarse k-mesh that avoids the points of high symmetry.", "Aligned by the mean electrostatic potential, HSE06's valence-band top lies 0.35 eV below r²SCAN+rVV10's, and its conduction-band bottom 0.22 eV above r²SCAN+rVV10's, whose gap is 0.23 eV with the supercell's settings. Unless it is said below, a deep level stays put while those edges move, so its depth changes by that edge's shift.", "The level (+1/−1) takes more than one electron at once (negative U), and there the charge 0 lies 0.35 eV higher by a hydrogen-like estimate.", "At a charge of +1, its 4 nearest In (at first 2.60 Å away) move by up to 0.6 Å outwards and 0.4 Å inwards. At a charge of −1, its 4 nearest In (at first 2.60 Å away) move about 0.35 Å inwards.", "These energies put the crystal 54 meV per atom above its competing phases of other formulas, so it is taken as level with them, which narrows the chemical potentials' range or fixes them.", "With the Fermi level at the valence-band top, S on As's site and a distant vacancy of S together cost 0.9 eV less, so there this vacancy may turn into such a pair.", "With the Fermi level at the valence-band top, the formation energy is 4.42 eV at a charge of −2 and 5.83 eV at −3. By these runs those charges are never stable, and in a larger cell the defect may not keep them.", "No growth is in equilibrium with so unstable a crystal. Its own atoms' chemical potentials are on average 0.05 eV higher than those that are used, and one element's may be many times that, which would shift the formation energies, but not the levels."]}, "run_times": {"this_property": ["Our DFT code, r²SCAN single point, 2 runs (6 atoms): 6 s (64 k-points) and 10 s (243 k-points) on 4 vCPUs (Intel Xeon).", "Our DFT code, r²SCAN single point with band energies, 3 runs (6 atoms, 144 k-points): from 9 s (bands at 3 k-points) to 32 s (bands at 87 k-points) on 4 vCPUs, summing to 57 s.", "Our DFT code, HSE06 single point, 2 runs (6 atoms, 147 k-points): 35 to 60 s each on 16 vCPUs (AMD EPYC).", "Our DFT code, HSE06 single point with band energies (6 atoms, 147 k-points, bands at 3 k-points): 84 s on 16 vCPUs (AMD EPYC).", "Our DFT code, r²SCAN single point with band energies (6 atoms, 147 k-points, bands at 4 k-points): 7 s on 4 vCPUs (AMD EPYC).", "Our DFT code, r²SCAN DFPT permittivity and Born charges with their ground state (6 atoms, 64 k-points): 3.4 min on 4 vCPUs (AMD EPYC).", "Our DFT code, r²SCAN DFPT Γ-point phonons with their ground state (6 atoms, 64 k-points): 12 min on 4 vCPUs (AMD EPYC).", "pydefect, finite-size charge corrections, 19 runs: 2 to 3 s each on 4 vCPUs, summing to 40 s.", "Its runs, timed or not, include those on the perfect crystal, and any on an element, but not those behind its hull of competing phases."]}}